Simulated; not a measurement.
{"formula": "Sr2MnPt3Sb4", "space_group": "P-4m2", "property": "magnetocrystalline anisotropy and orbital moments", "method": {"name": "r²SCAN with spin–orbit coupling, in the projected form, by second variation, summed by tetrahedra", "program": "dft", "known_error": "On 20 ferromagnetic metals in our tests, given their measured structures and orders, it had the measured easy direction for 16 and the anisotropy constant within a factor of two for 10, but another order can reverse its sign. r²SCAN has no unique form for spins that can tilt. On 60 random magnets with small cells, in the DFT code but with smearing, older PAW data and coarser k-meshes, the spin–orbit part in its multicollinear form, which we trust less, differed from the projected form's by a median of 21%, and had the other sign for 6. In the projected form, second variation came within 10% of self-consistent runs for 56 of the 58 of those that had both."}, "notes": ["With so heavy an element, second variation can be a third off a self-consistent result.", "The anisotropy is for 0 K, and includes the dipolar energy. We haven't tested the orbital moments against measurements.", "An element's sites are numbered as they come in the structure.", "The remaining notes are on the crystal's structure and ground state.", "r²SCAN can give a metal moments that are too large, or that the real one lacks, and can choose the wrong order."], "values": {"anisotropy_constant_MJ_per_m3": -0.32, "anisotropy_energy_meV_per_magnetic_atom": -0.47, "easy_plane_at_right_angles_to": "c", "direction_is_clear_of_the_k_point_error": true, "field_that_turns_it_out_of_the_plane_T": 3.8, "spin_magnetisation_T": 0.21, "orbital_moments_μB": {"spins along c": {"Mn": 0.01, "Pt1": 0.013, "Sb1": -0.005, "Sb3": 0.002}, "spins along a": {"Mn": 0.026, "Pt1": -0.003, "Sb1": -0.002, "Sb3": 0.004}}}, "structure": {"cell": {"a": 4.632, "c": 11.015}, "sites": [["Sr", "2g", 0, 0.5, 0.2485], ["Mn", "1a", 0, 0, 0], ["Pt", "1b", 0.5, 0.5, 0], ["Pt", "2g", 0, 0.5, 0.6237], ["Sb", "1c", 0.5, 0.5, 0.5], ["Sb", "1d", 0, 0, 0.5], ["Sb", "2g", 0, 0.5, 0.866]], "relaxed_in": "r²SCAN", "starting_structure": "a calculated one from the Alexandria database"}, "ground_state": {"method": "r²SCAN", "program": "dft", "energy_above_hull_meV_per_atom": 57, "magnetic_order": "ferromagnetic"}, "notes_on_the_results": {"notes": ["Spin–orbit coupling is added to the collinear state by second variation. In r²SCAN the spin moments within atomic spheres are Mn 4.10, Pt1 0.04, Sb3 −0.05 μB.", "The spins lie in the plane at right angles to c. Along c they cost 0.47 meV per magnetic atom more, so K = −0.319 MJ/m³, to within about 0.149 from the k-points and how they are summed.", "In meV per magnetic atom, the energy along a less that along c is made of −0.45 from spin–orbit coupling in second variation with smearing, +0.01 from removing the smearing and −0.04 from the dipolar fields between the atoms (without a sample's shape). Half the change in each element's spin–orbit energy is Sr −0.01, Mn −0.07, Pt −0.38, Sb −0.05. That splits what two elements cause together equally between them, and would add up to the first part if second order were exact.", "Orbital moments are means over a site's atoms, projected on orthogonalised (Löwdin) atomic orbitals, in second variation, and positive where parallel to the atom's spin.", "As a magnet it has no easy axis, and so no magnetic hardness.", "The dipolar part is summed over the spin density of the run without spin–orbit coupling. It leaves out each atom's field on itself, taking an atom to be all the points that lie nearest to it. With touching spheres as the atoms, it would be −0.03 meV per magnetic atom, in place of −0.04.", "In its projected form, r²SCAN sees the spin density only along the direction that is being tested, so a tilt of the spins away from that direction has no exchange field.", "The finest k-mesh has 5,832 points. The directions' energies are summed on it by tetrahedra, which have no smearing but converge more slowly with the k-mesh. The density, the spin and orbital moments and the elements' shares have a Gaussian smearing of 0.1 eV. The PAW data and the cutoff, of 627 eV, are the defaults of the DFT code."]}, "run_times": {"this_property": ["r²SCAN single point (10 atoms, 216 k-points, spin-polarised): 52 s on 4 vCPUs (Intel Xeon).", "NumPy and SciPy, dipolar sum over the spin density: 11 s on 4 vCPUs (Intel Xeon).", "r²SCAN single point with force-theorem magnetic anisotropy, continued from the converged state, 2 runs (10 atoms, 216 k-points, spin-polarised): 9.8 min (1,728-point k-mesh for the non-self-consistent bands) and 28 min (5,832-point k-mesh for the non-self-consistent bands) on 4 vCPUs (Intel Xeon).", "Together these used 2.6 vCPU-hours."]}}